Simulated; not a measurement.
{"material": "amorphous SiO₂/largely crystalline HfO₂ with an oxide layer of 75% Tm and 25% Po", "family": "dipole layers between amorphous silica and largely crystalline hafnia", "design": {"dopant": "Po", "codopant": "Tm", "share": 75}, "added_cations_1e14_per_cm2": {"Po": 1.81, "Tm": 5.44}, "method": "Learned potentials made this structure. NEP89 quenched the two films, and PET-MAD relaxed them, and then, with every mass set to 25 u, melted the middle of the stack at 5000 K, held it at 3200 K for 4.5 ps, cooled it to 1400 K in 9 ps and then to 100 K, and relaxed it. r²SCAN in our DFT code at 500 eV (PAW, Γ point, dipole correction) then relaxed it for up to 12 steps, towards 0.12 eV/Å. Atoms tagged 0 stayed where the potentials put them, and those tagged 2 moved as one body. The undoped stacks' and crystalline oxides' values were calculated beforehand in our DFT code, with the same PAW files. A threshold shift is the vacuum step of a blank, which is the same stack with a layer of HfO₂, less this stack's. The learned potential is poor for open 4f shells, so it melted Lu in place of Tm, and only the DFT relaxation tells the two apart. There Tm is trivalent, with its 4f electrons held in the core, so their levels are left out of the gap.", "check_against_measurements": "This method missed its check: for six elements, differences between mean shifts were 0.32 V off, where 0.25 was allowed and predicting no change gives 0.44. That supports a large change's direction, and not its size. The other quantities are unchecked. No measured shift was compared for Po. No measured shift was compared for Tm.", "limits": "There is no silicon channel, gate metal or fixed charge, and the layer was put at the interface by hand. The potentials have no explicit long-range electrostatics. PET-MAD's energies favour large dipoles more than r²SCAN's do, so it probably exaggerates differences between layers. The slab's free faces can set its gap. The melt's height is fixed by an assumed volume for each oxide, which the added thickness mostly repeats.", "note": "This is one small glass. Its step scatters from glass to glass by 0.6 to 1.2 V, depending on the layer, so only the mean of many is a prediction. A state's shares are as our DFT code divides it among the atoms, and another division would give other shares.", "caution": "Some of these results are doubtful; see the notes after them.", "zero_of_the_shifts": "The blank only adds HfO₂ to HfO₂, which should shift nothing, yet its vacuum step lies 0.26 ± 0.05 V from that of the stack with no layer, for an unknown cause. So the zero of these shifts is unsure by about that much, and those from the blank were mostly more negative than the measured ones.", "threshold_shift_of_all_cells_V": {"mean": -0.529, "standard_error": 0.073, "cells": 125, "mean_from_the_stack_with_no_layer": -0.262}, "r2SCAN": {"vacuum_step_hafnia_less_silica_eV": -0.643, "slab_gap_eV": 2.55, "highest_filled_state_shares": {"O": 0.92, "Si": 0.0, "Hf": 0.07, "Po": 0.0, "Tm": 0.01}, "lowest_empty_state_shares": {"O": 0.44, "Si": 0.03, "Hf": 0.01, "Po": 0.52, "Tm": 0.01}, "threshold_shift_V": -0.333, "largest_force_left_eV_per_angstrom": 0.219, "dopants": {"Po": {"effective_coordination_number": 3.42, "oxygen_bond_angstrom": 2.065, "share_of_its_oxygens_on_Si": 0.33, "share_of_its_oxygens_on_Hf": 0.33}, "Tm": {"effective_coordination_number": 5.62, "oxygen_bond_angstrom": 2.228, "share_of_its_oxygens_on_Si": 0.33, "share_of_its_oxygens_on_Hf": 0.7}}, "Si_O_Si_bridges": 41, "oxygens_on_one_Si": 14, "O_O_bonds": 0}, "structure_from_the_learned_potentials": {"cell_angstrom": [10.5, 10.5, 29.0], "elements": "O O O O O O Si O Si Si Si O O O O O Si Si Si O O O O O O Si Si Si O O O Si O O O O Si O O O O Si O O O O Si Si O O Si Si O O Si O O O O O Si Si Si Si O O O Si O O O Si O O Hf O O Hf O Hf O O O Hf O Hf O O O O Hf O Hf Hf Hf Hf O O O O O O Hf O O O Hf O Hf O O O O Hf O O Hf Hf O O O Hf O O Hf O Hf O O O Hf Hf O O O Hf Hf O O O O Hf O O O O O Po Tm Tm Tm O O O O O O Tm Tm O Po O O Tm O", "tags": "101110011011010001010010011000100001011110010000100011110011111001010101211122122221221112212111211211222111121122221212211221122111221221112221111111111111111111111", "positions_angstrom": [[8.143, 2.529, 9.879], [5.072, 6.774, 6.357], [3.274, 7.674, 9.765], [7.508, 4.707, 11.129], [1.541, 8.026, 11.689], [7.881, 7.636, 6.02], [1.552, 8.604, 6.362], [6.66, 8.571, 10.896], [3.894, 6.106, 9.624], [4.148, 9.952, 6.195], [7.342, 10.014, 11.191], [3.141, 5.066, 10.588], [2.979, 3.093, 6.264], [4.25, 1.747, 12.863], [3.766, 5.393, 8.087], [9.77, 1.144, 8.452], [4.413, 2.364, 6.496], [6.438, 8.078, 15.153], [8.202, 1.289, 8.856], [5.472, 6.362, 9.961], [1.189, 4.68, 7.846], [5.832, 3.13, 6.188], [3.394, 5.356, 13.256], [2.469, 7.542, 7.227], [9.342, 5.638, 5.299], [1.732, 8.15, 10.074], [4.904, 1.383, 11.436], [9.357, 4.074, 5.746], [6.7, 7.83, 8.212], [0.802, 9.751, 7.226], [0.948, 6.838, 9.59], [0.252, 5.694, 8.707], [4.373, 0.968, 5.648], [9.897, 6.681, 7.707], [2.63, 5.498, 5.764], [8.202, 6.83, 10.016], [3.447, 0.871, 8.649], [6.077, 0.321, 11.876], [1.056, 9.624, 9.671], [5.767, 2.716, 10.988], [9.514, 5.99, 12.271], [7.42, 2.819, 6.468], [1.883, 1.278, 8.466], [7.858, 1.589, 14.909], [0.444, 3.66, 5.658], [4.423, 2.023, 8.084], [1.805, 4.212, 6.389], [0.62, 0.262, 8.465], [2.304, 8.406, 14.069], [3.784, 10.035, 7.788], [9.432, 7.019, 6.167], [6.34, 7.835, 6.634], [1.21, 10.426, 12.634], [9.902, 4.888, 9.851], [6.709, 7.399, 9.769], [5.0, 8.034, 14.34], [8.34, 2.939, 5.06], [7.462, 1.465, 7.401], [6.281, 3.421, 14.21], [3.903, 0.83, 10.252], [7.856, 3.038, 14.161], [8.819, 5.626, 10.871], [3.637, 8.7, 14.975], [3.541, 6.37, 6.812], [8.438, 3.956, 7.144], [7.632, 0.023, 9.648], [2.795, 9.296, 5.49], [7.321, 3.13, 11.14], [5.598, 9.187, 6.07], [8.638, 10.289, 12.127], [0.24, 7.899, 5.623], [1.142, 8.848, 13.04], [7.635, 2.995, 21.922], [3.664, 1.384, 20.315], [2.282, 6.27, 19.76], [0.741, 6.752, 18.427], [7.634, 9.996, 21.923], [3.796, 1.241, 22.419], [0.917, 4.56, 19.74], [1.13, 6.49, 23.515], [7.678, 1.243, 23.88], [10.162, 6.492, 22.121], [10.162, 2.992, 22.123], [7.705, 2.838, 19.762], [2.425, 4.741, 23.891], [1.131, 2.99, 23.515], [8.524, 9.838, 18.163], [10.246, 1.582, 14.051], [8.873, 1.156, 20.277], [7.678, 4.743, 23.878], [6.385, 2.99, 23.509], [0.778, 9.466, 18.726], [9.048, 4.742, 22.407], [2.282, 3.013, 19.827], [9.488, 6.432, 14.31], [7.548, 9.918, 19.847], [10.484, 1.241, 23.935], [6.108, 3.398, 18.813], [0.725, 1.83, 16.494], [5.238, 1.24, 23.94], [3.296, 7.978, 16.383], [5.773, 6.117, 18.914], [1.131, 9.99, 23.515], [10.484, 4.742, 23.937], [2.384, 6.494, 21.933], [6.413, 1.032, 19.585], [9.919, 4.929, 18.438], [9.104, 3.023, 18.299], [4.938, 1.855, 18.474], [10.161, 9.99, 22.124], [3.261, 6.164, 18.065], [1.171, 3.254, 12.673], [4.909, 9.991, 22.128], [6.385, 6.49, 23.508], [2.425, 1.244, 23.892], [5.238, 8.24, 23.94], [4.768, 7.607, 18.186], [9.048, 1.241, 22.407], [1.166, 1.364, 19.541], [2.383, 2.995, 21.932], [7.636, 6.495, 21.922], [7.421, 6.663, 19.774], [10.126, 9.811, 16.328], [2.426, 8.243, 23.889], [3.797, 8.24, 22.418], [8.765, 8.223, 20.319], [9.898, 8.344, 17.731], [5.238, 4.741, 23.94], [7.677, 8.242, 23.877], [2.621, 3.06, 15.129], [2.407, 10.16, 19.662], [0.62, 3.322, 15.151], [10.484, 8.24, 23.937], [4.909, 2.991, 22.128], [5.067, 1.686, 16.466], [6.385, 9.99, 23.509], [9.049, 8.241, 22.407], [3.168, 2.794, 18.076], [7.623, 7.09, 14.626], [3.276, 8.167, 20.001], [4.909, 6.49, 22.126], [3.796, 4.74, 22.419], [2.383, 9.997, 21.933], [3.447, 4.711, 20.366], [10.203, 8.381, 13.625], [0.514, 4.53, 16.786], [0.9, 5.447, 14.354], [1.709, 5.314, 12.22], [4.211, 3.6, 13.899], [2.817, 1.266, 16.418], [5.762, 0.865, 14.678], [8.993, 4.134, 14.603], [8.134, 2.65, 12.5], [7.0, 9.604, 14.891], [8.537, 4.795, 20.198], [6.07, 7.893, 16.706], [3.582, 10.493, 18.116], [10.095, 0.95, 18.115], [9.068, 10.208, 14.621], [3.823, 10.305, 15.059], [0.004, 1.526, 12.097], [10.261, 7.172, 16.038], [6.185, 8.482, 19.538], [1.741, 6.364, 16.425], [8.653, 6.552, 18.182]]}, "structure_after_r2SCAN": {"cell_angstrom": [10.5, 10.5, 29.0], "elements": "O O O O O O Si O Si Si Si O O O O O Si Si Si O O O O O O Si Si Si O O O Si O O O O Si O O O O Si O O O O Si Si O O Si Si O O Si O O O O O Si Si Si Si O O O Si O O O Si O O Hf O O Hf O Hf O O O Hf O Hf O O O O Hf O Hf Hf Hf Hf O O O O O O Hf O O O Hf O Hf O O O O Hf O O Hf Hf O O O Hf O O Hf O Hf O O O Hf Hf O O O Hf Hf O O O O Hf O O O O O Po Tm Tm Tm O O O O O O Tm Tm O Po O O Tm O", "tags": "101110011011010001010010011000100001011110010000100011110011111001010101211122122221221112212111211211222111121122221212211221122111221221112221111111111111111111111", "positions_angstrom": [[8.109, 2.53, 9.843], [5.072, 6.774, 6.357], [3.244, 7.678, 9.773], [7.39, 4.661, 10.992], [1.44, 7.976, 11.673], [7.881, 7.636, 6.02], [1.552, 8.604, 6.362], [6.538, 8.552, 10.846], [3.853, 6.095, 9.644], [4.148, 9.952, 6.195], [7.235, 9.971, 11.14], [3.1, 5.098, 10.63], [2.979, 3.093, 6.264], [4.176, 1.664, 12.871], [3.766, 5.393, 8.087], [9.77, 1.144, 8.452], [4.413, 2.364, 6.496], [6.15, 7.702, 14.941], [8.202, 1.289, 8.856], [5.438, 6.328, 9.933], [1.189, 4.68, 7.846], [5.832, 3.13, 6.188], [3.213, 4.919, 13.443], [2.469, 7.542, 7.227], [9.342, 5.638, 5.299], [1.701, 8.131, 10.092], [4.812, 1.374, 11.422], [9.357, 4.074, 5.746], [6.7, 7.83, 8.212], [0.802, 9.751, 7.226], [0.925, 6.831, 9.581], [0.252, 5.694, 8.707], [4.373, 0.968, 5.648], [9.897, 6.681, 7.707], [2.63, 5.498, 5.764], [8.158, 6.824, 10.037], [3.447, 0.871, 8.649], [5.973, 0.271, 11.861], [1.027, 9.626, 9.688], [5.661, 2.644, 10.862], [9.457, 5.725, 12.177], [7.42, 2.819, 6.468], [1.883, 1.278, 8.466], [7.479, 1.308, 14.702], [0.444, 3.66, 5.658], [4.423, 2.023, 8.084], [1.805, 4.212, 6.389], [0.62, 0.262, 8.465], [1.922, 7.877, 14.109], [3.784, 10.035, 7.788], [9.432, 7.019, 6.167], [6.34, 7.835, 6.634], [0.934, 10.17, 12.983], [9.839, 4.849, 9.744], [6.661, 7.362, 9.756], [4.696, 7.648, 14.131], [8.34, 2.939, 5.06], [7.462, 1.465, 7.401], [6.12, 3.406, 14.078], [3.831, 0.782, 10.251], [7.587, 2.804, 14.036], [8.743, 5.523, 10.769], [3.358, 8.295, 14.814], [3.541, 6.37, 6.812], [8.438, 3.956, 7.144], [7.585, 0.028, 9.631], [2.795, 9.296, 5.49], [7.198, 3.09, 11.069], [5.598, 9.187, 6.07], [8.529, 10.154, 12.079], [0.24, 7.899, 5.623], [0.849, 8.537, 13.066], [7.181, 2.663, 21.624], [3.275, 1.084, 19.99], [1.867, 5.938, 19.507], [0.326, 6.47, 18.247], [7.18, 9.664, 21.625], [3.342, 0.91, 22.122], [0.493, 4.246, 19.558], [0.677, 6.159, 23.217], [7.225, 0.912, 23.582], [9.709, 6.161, 21.823], [9.708, 2.66, 21.825], [7.235, 2.513, 19.444], [1.972, 4.409, 23.593], [0.677, 2.659, 23.217], [8.081, 9.503, 17.884], [9.894, 1.491, 13.874], [8.397, 0.826, 19.968], [7.224, 4.411, 23.58], [5.932, 2.658, 23.211], [0.36, 9.151, 18.556], [8.594, 4.41, 22.109], [1.869, 2.693, 19.533], [9.147, 6.073, 14.179], [7.074, 9.59, 19.555], [10.031, 0.909, 23.637], [5.676, 3.067, 18.418], [0.282, 1.509, 16.391], [4.785, 0.908, 23.642], [3.061, 7.675, 16.268], [5.395, 5.73, 18.616], [0.678, 9.658, 23.217], [10.03, 4.41, 23.639], [1.931, 6.163, 21.635], [5.965, 0.692, 19.158], [9.511, 4.618, 18.266], [8.678, 2.725, 18.042], [4.484, 1.557, 18.086], [9.707, 9.659, 21.826], [2.845, 5.803, 17.813], [1.091, 2.947, 12.092], [4.455, 9.659, 21.83], [5.931, 6.158, 23.21], [1.972, 0.912, 23.594], [4.784, 7.908, 23.642], [4.393, 7.242, 17.953], [8.595, 0.91, 22.11], [0.757, 1.032, 19.357], [1.93, 2.664, 21.634], [7.182, 6.163, 21.624], [7.005, 6.328, 19.502], [9.83, 9.486, 16.158], [1.972, 7.912, 23.591], [3.344, 7.909, 22.12], [8.352, 7.911, 19.999], [9.481, 8.015, 17.564], [4.784, 4.409, 23.642], [7.224, 7.911, 23.579], [2.099, 2.571, 14.818], [2.019, 9.846, 19.393], [0.213, 3.048, 15.158], [10.03, 7.908, 23.639], [4.455, 2.659, 21.83], [4.544, 1.542, 15.981], [5.932, 9.658, 23.212], [8.595, 7.909, 22.109], [2.701, 2.452, 17.739], [7.263, 6.656, 14.399], [2.889, 7.841, 19.714], [4.456, 6.158, 21.828], [3.342, 4.409, 22.121], [1.93, 9.665, 21.635], [3.042, 4.362, 20.067], [9.871, 8.064, 13.492], [0.256, 4.271, 16.72], [0.618, 5.089, 14.252], [1.653, 4.97, 12.264], [4.073, 3.277, 14.381], [2.311, 0.816, 16.084], [5.451, 0.419, 14.37], [8.725, 3.877, 14.566], [7.939, 2.531, 12.4], [6.757, 9.205, 14.62], [8.08, 4.459, 19.924], [5.766, 7.58, 16.494], [3.156, 10.195, 17.791], [9.664, 0.602, 17.977], [8.815, 9.98, 14.434], [3.508, 9.897, 14.766], [-0.067, 1.226, 12.024], [9.866, 6.846, 15.865], [5.743, 8.122, 19.301], [1.378, 6.131, 16.205], [8.248, 6.212, 17.929]]}, "notes_on_the_results": {"known_limit": "Where our DFT code holds a lanthanide's 4f shell in the core, it uses pslibrary's PAW files with an added f projector. That projector was set by agreement with VASP, so a repeat in VASP isn't wholly independent. "}, "run_times": ["melt and quench of 2 cells with the learned potential PET-MAD, 64 runs (165 atoms): 2,279 to 7,648 s each on 4 vCPUs (AMD EPYC, Intel Xeon).", "r²SCAN relaxation in our DFT code, 127 runs (165 atoms): 363 to 1,879 s each on 16 vCPUs (AMD EPYC, Intel Xeon).", "HSE06 single point in our DFT code, 4 runs (165 atoms): 775 to 1,304 s each on 16 vCPUs (AMD EPYC, Intel Xeon)."]}